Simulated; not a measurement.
{"formula": "CaVAs2O7", "space_group": "P2_1/c", "property": "magnetic ground state among collinear orders", "method": {"name": "r²SCAN+U (U = 1 eV on V)", "program": "dft", "known_error": "On oxides and halides with a U in our tests, it told rightly whether a magnet has a net moment or is an antiferromagnet in 158 of 184, missed measured ordered moments by 0.3 μB on average, and gave an order to 10 of 11 that really have none. Its competing phases and elements may have used any of our builds. Put on one zero, their energies agreed within 0.13 meV per atom in nine of ten, but about one magnetic run in fifty ended in another state."}, "notes": ["The moments are spins alone, and a site's is that within a sphere whose radius is about 0.4 of its atom's shortest bond.", "A label such as O5 counts that element's sites, in the structure's order.", "A U can give moments to a compound with one d electron that really has none, as it does the metal SrVO₃, and VO₂, whose ions really pair."], "caution": "Some of these results are doubtful; see the notes after them.", "values": {"magnetic_order": "antiferromagnetic", "kind_of_order_is_decided_in_this_method": false, "net_moment_μB_per_formula_unit": 0.0, "site_moments_μB": {"V": [0.71, -0.71], "O5": [0.09, -0.09]}, "list_of_orders": [{"order": "the ground state's order (spins opposed in all of the V–V pairs at 4.74 Å, none at 5.15 Å and all at 5.32 Å)", "energy_meV_per_magnetic_atom": -0.2}, {"order": "parallel spins", "energy_meV_per_magnetic_atom": 0}, {"order": "spins opposed in all of the V–V pairs at 4.74 Å, half at 5.15 Å and none at 5.32 Å", "energy_meV_per_magnetic_atom": 0.1}, {"order": "spins opposed in all of the V–V pairs at 4.74 Å, none at 5.15 Å and none at 5.32 Å", "energy_meV_per_magnetic_atom": 0.1}]}, "structure": {"cell": {"a": 8.083, "b": 8.401, "c": 10.384, "beta": 119.64}, "sites": [["Ca", "4e", 0.2408, 0.0678, 0.1039], ["V", "4e", 0.2966, 0.0608, 0.7114], ["As", "4e", 0.0348, 0.7491, 0.7414], ["As", "4e", 0.4335, 0.6959, 0.0352], ["O", "4e", 0.0455, 0.6099, 0.6307], ["O", "4e", 0.1088, 0.5714, 0.2178], ["O", "4e", 0.1829, 0.2559, 0.7731], ["O", "4e", 0.172, 0.7123, 0.9299], ["O", "4e", 0.2576, 0.1616, 0.5657], ["O", "4e", 0.4497, 0.6089, 0.1944], ["O", "4e", 0.4727, 0.6066, 0.6083]], "relaxed_in": "r²SCAN+U (U = 1 eV on V)", "starting_structure": "a calculated one from the Materials Project"}, "ground_state": {"method": "r²SCAN+U", "program": "dft", "energy_above_hull_meV_per_atom": 59}, "notes_on_the_results": {"notes": ["By their coarse meshes of k-points, the list's energies can be several meV off.", "The lowest orders that were compared lie within 1 meV per magnetic atom of each other, so in this method the crystal would order only below about 10 K, if at all, unless other pairs of spins couple more strongly.", "The magnetic order is undecided, since the lowest states are too close to rank with confidence. One of them has a net moment of 1.0 μB per formula unit, and the values are for another. Spins are opposed in all of the V–V pairs at 4.74 Å and in none at 5.15 Å. The spins form alternating (110) layers, 2.0 to 3.3 Å apart.", "This is the lowest state found from 14 collinear starts. The list's distances and energies, per V, are from rougher runs with fewer k-points, on the structure relaxed from parallel spins. With the full k-points, and relaxed only where that promised a gain, this state lies 0.2 meV per V below parallel spins. Relaxing this order promised next to no gain, so its structure is the one to which the parallel start relaxed. The gap depends on the order: in r²SCAN+U and on the same k-points, another state, with a net moment of 1.0 μB per formula unit, has a gap that is 0.06 eV narrower. In the rougher runs, an opposed order at +0.3 meV per V has a gap in r²SCAN+U that is 0.13 eV wider than parallel spins'. The list leaves out further states, from +0.1 up.", "The electrons with a U may settle in several states, and this is the lowest that a search found in this cell."]}}